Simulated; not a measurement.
{"formula": "Cs2CuI2Br4", "space_group": "I4/mmm", "property": "orbital make-up of the electronic states", "method": {"name": "r²SCAN+rVV10, with Löwdin's projections of the states", "program": "our DFT code", "known_error": "In our tests on 61 crystals, our DFT code and VASP agreed within 0.05 eV on a centre and 1 point on a share nine times in ten, but another choice of orbitals often changes a share by 10 to 60% of itself, and typically moves a centre by 0.1 eV, or by 0.3 for an early metal's d and 0.7 for a metal's p."}, "notes": ["Our DFT code projects the states on free atoms' orbitals, made orthogonal by Löwdin's method, and our own script averages over energy, so counts and shares are approximate.", "A shell's centre is the mean energy of the middle 80% of its filled states, over all its element's atoms, and its marks are the means around their 10% and 90% points. Its count includes its share of the bonds, so a formally empty shell has one too.", "Energies are from the valence-band top, and states are counted down to −12 eV, or −17 for Cs 5p, I 5p and Br 4p. A shell may have gaps between its marks, so its centre is a mean and needn't be a level. Weight in a distant band can pull a mark far out, and the centre too.", "The shares of the highest filled and the lowest empty state are means over any states that are degenerate with them. Those within 0.3 eV can differ, since a flatter band nearby can outweigh that state.", "The rest of the states lies in shells that aren't named, such as most elements' outer s, or in no orbital, as between the atoms. Most metals' empty p shells aren't projected on, so their neighbours' counts and shares take in part of that weight.", "The empty d shell of Cs isn't projected on, so the other atoms' shares take in part of that weight.", "These states are calculated without spin–orbit coupling, which would split Br 4p, Cs 5p and I 5p.", "The remaining notes are on the crystal's structure and ground state.", "Without a U, the gap in r²SCAN+rVV10 of a compound with moments on an open d shell can be several times too narrow.", "r²SCAN+rVV10 can choose the wrong magnetic order, or give one to a crystal that really has none."], "caution": "The crystal's structure or ground state is in some doubt; see the notes after the results.", "structure": {"cell": {"a": 8.416, "c": 8.998}, "sites": [["Cs", "4d", 0, 0.5, 0.25], ["Cu", "2a", 0, 0, 0], ["I", "4e", 0, 0, 0.3473], ["Br", "8h", 0.2029, 0.2029, 0]], "relaxed_in": "r²SCAN+rVV10", "starting_structure": "a calculated one from the Alexandria database"}, "values": {"filled_shells": {"Cs 5p": {"electrons_per_atom": 6.0, "centre_eV": -7.53, "lower_mark_eV": -7.7, "upper_mark_eV": -7.4}, "Cu 3d": {"electrons_per_atom": 9.4, "centre_eV": -2.86, "lower_mark_eV": -4.1, "upper_mark_eV": -1.6}, "I 5p": {"electrons_per_atom": 5.0, "centre_eV": -2.29, "lower_mark_eV": -4.8, "upper_mark_eV": -0.7}, "Br 4p": {"electrons_per_atom": 5.6, "centre_eV": -2.04, "lower_mark_eV": -3.9, "upper_mark_eV": -0.8}}, "shares_within_0.3_eV_of_the_valence_band_top_percent": {"Br 4p": 72, "Cu 3d": 19, "I 5p": 8, "the rest": 2}, "shares_within_0.3_eV_of_the_conduction_band_bottom_percent": {"Br 4p": 41, "I 5p": 29, "Cu 3d": 25, "the rest": 4}, "shares_of_the_highest_filled_state_percent": {"Br 4p": 70, "Cu 3d": 17, "I 5p": 12, "the rest": 1}, "shares_of_the_lowest_empty_state_percent": {"I 5p": 82, "Br 4p": 8, "the rest": 9}, "other_spins_edge_below_the_valence_band_top_eV": 0.36, "other_spins_edge_above_the_conduction_band_bottom_eV": 0.02, "top_and_bottom_have_opposite_spins": true}, "ground_state": {"method": "r²SCAN+rVV10", "program": "our DFT code", "energy_above_hull_meV_per_atom": 45, "magnetic_order": "ferromagnetic", "kind_of_order_is_decided_in_this_method": false}, "notes_on_the_results": {"notes": ["The highest energy at which Cs 5p holds most of the states is −7.35 eV, and the next band begins 2.05 eV above that.", "The remaining notes are on the crystal's structure and ground state.", "The crystal's relaxation began in space group P-1 with 9 atoms in the primitive cell, and ended within 0.03 Å of the higher symmetry of space group I4/mmm.", "The magnetic order is undecided, since the lowest states are too close to rank with confidence. The spins lie 7.5 Å or more apart and hardly couple, so they would be paramagnetic at all but the lowest temperatures."]}, "run_times": {"this_property": ["Our DFT code, r²SCAN+rVV10 single point with density of states (9 atoms, 5×5×5 k-mesh, 810-point k-mesh for the density of states, spin-polarised): 4.0 min on 16 vCPUs (Intel Xeon)."]}}